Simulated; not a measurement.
{"formula": "Nb2Ir2InBi", "space_group": "I-42d", "property": "electric field gradients and quadrupole couplings", "method": {"name": "r²SCAN", "program": "dft", "known_error": "These runs use's own PAW data, which differ from the ground state's."}, "notes": ["Spin–orbit coupling is left out, which can move the gradients at and beside Ir, In and Bi. In our tests it moved some heavy elements' by next to nothing, and Bi's in Bi₂Se₃ by over half.", "The remaining notes are on the crystal's structure and ground state.", "In an intermetallic compound, boride, carbide or silicide of a transition metal, the gap in r²SCAN can be too wide as well as too narrow."], "caution": "Some of these results are doubtful; see the notes after them.", "structure": {"cell": {"a": 6.257, "c": 12.548}, "sites": [["Nb", "8c", 0, 0, 0.2448], ["Ir", "8d", 0.2481, 0.25, 0.125], ["In", "4a", 0, 0, 0], ["Bi", "4b", 0, 0, 0.5]], "relaxed_in": "r²SCAN", "starting_structure": "a calculated one from the Open Quantum Materials Database"}, "values": {"sites": {"Nb": {"Vzz_1e21_V_per_m2": -3.72, "asymmetry": 0.92, "isotope": "93Nb", "quadrupole_coupling_size_MHz": 28.8, "highest_NQR_line_MHz": 4.44}, "Ir": {"Vzz_1e21_V_per_m2": -12.0, "asymmetry": 0.9, "isotope": "191Ir", "quadrupole_coupling_size_MHz": 238, "highest_NQR_line_MHz": 134}, "In": {"Vzz_1e21_V_per_m2": -0.98, "asymmetry": 0.0, "isotope": "115In", "quadrupole_coupling_size_MHz": 18.2, "highest_NQR_line_MHz": 3.04}, "Bi": {"Vzz_1e21_V_per_m2": 3.58, "asymmetry": 0.0, "Vzz_axis": "along c", "isotope": "209Bi", "quadrupole_coupling_size_MHz": 36.6, "highest_NQR_line_MHz": 6.09}}}, "ground_state": {"method": "r²SCAN", "program": "dft", "energy_above_hull_meV_per_atom": 21, "magnetic_order": "none"}, "notes_on_the_results": {"notes": ["The gradients are for atoms at rest. Vzz is the tensor's principal value of largest size. A coupling is the size of eQVzz/h, for the isotope's tabulated quadrupole moment Q (Stone, IAEA, INDC(NDS)-0833, 2021, and for Bi arXiv:2503.19488).", "By Löwdin's projections in the DFT code, Bi's p orbital along the axis of Vzz holds 1.15 electrons, and the two across it 1.15 each on average. These counts move charge from anions to cations, so they compare only between sites with like neighbours, and to about 0.03 electron. In our tests an imbalance of under 0.2 electron followed the gradient poorly.", "The gradient at Ir is less sure than the known error says.", "Where the asymmetry is near 1, Vzz's sign and axis say little."]}, "run_times": {"this_property": ["r²SCAN single point with electric field gradients (12 atoms, 147 k-points): 27 s on 4 vCPUs (Intel Xeon).", "r²SCAN single point (12 atoms, 147 k-points): 21 s on 4 vCPUs (AMD EPYC).", "Together these used 3.2 vCPU-minutes."]}}